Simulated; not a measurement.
{"formula": "C30H10Eu4O26", "space_group": "P-1", "property": "magnetic ground state among collinear orders", "method": {"name": "r²SCAN+rVV10", "program": "dft", "known_error": "On compounds whose moments are Eu's in our tests, it told rightly whether a magnet has a net moment or is an antiferromagnet in 40 of 65, gave a net moment to 25 of the 51 antiferromagnets, and gave moments to all 6 that have no magnetic order. Its competing phases and elements may have used any of our builds. Put on one zero, their energies agreed within 0.13 meV per atom in nine of ten, but about one magnetic run in fifty ended in another state."}, "notes": ["The formula unit of a net moment is Eu₂H₅C₁₅O₁₃.", "The moments are spins alone, and a site's is that within a sphere whose radius is about 0.4 of its atom's shortest bond.", "A label such as Eu1 counts that element's sites, in the structure's order.", "r²SCAN puts Eu's filled 4f levels too high, which narrows the gap of a compound of divalent Eu or closes it, and its volume can be 5% too small. It also binds trivalent Eu too weakly, by about 0.6 eV for each Eu atom beyond its usual error, in our test against measurement.", "Beside the open 4f shell of trivalent Ce, Eu or Yb, the gap in r²SCAN+rVV10 usually opens at the 4f levels, and was 4 to 8 times too narrow in our tests on five oxides."], "caution": "Some of these results are doubtful; see the notes after them.", "structure": {"cell": {"a": 7.444, "b": 10.309, "c": 11.467, "alpha": 111.25, "beta": 92.76, "gamma": 111}, "sites": [["Eu", "2i", 0.1986, 0.4144, 0.4403], ["Eu", "2i", 0.2442, 0.1008, 0.1352], ["H", "2i", 0.0891, 0.9335, 0.7458], ["H", "2i", 0.1647, 0.8358, 0.7943], ["H", "2i", 0.1632, 0.3337, 0.7542], ["H", "2i", 0.1713, 0.9927, 0.4473], ["H", "2i", 0.3412, 0.7008, 0.2038], ["C", "2i", 0.0704, 0.1932, 0.9108], ["C", "2i", 0.1434, 0.7597, 0.4973], ["C", "2i", 0.1743, 0.3599, 0.9488], ["C", "2i", 0.2095, 0.4139, 0.8535], ["C", "2i", 0.1998, 0.4267, 0.1903], ["C", "2i", 0.2248, 0.4652, 0.0767], ["C", "2i", 0.2995, 0.5688, 0.8818], ["C", "2i", 0.3077, 0.6198, 0.1052], ["C", "2i", 0.3159, 0.9956, 0.4697], ["C", "2i", 0.3277, 0.6179, 0.7734], ["C", "2i", 0.3307, 0.8757, 0.4927], ["C", "2i", 0.3511, 0.6732, 0.01], ["C", "2i", 0.4358, 0.24, 0.4574], ["C", "2i", 0.4526, 0.8436, 0.0592], ["C", "2i", 0.4816, 0.1196, 0.4774], ["O", "2i", -0.015, 0.8968, 0.2039], ["O", "2i", 0.0097, 0.2168, 0.5106], ["O", "2i", 0.0301, 0.1441, -0.0005], ["O", "2i", 0.0479, 0.8358, 0.7523], ["O", "2i", 0.093, 0.4703, 0.2614], ["O", "2i", 0.1413, 0.6467, 0.5197], ["O", "2i", 0.2751, 0.5167, 0.6625], ["O", "2i", 0.2998, 0.1974, 0.364], ["O", "2i", 0.3038, 0.3633, 0.2196], ["O", "2i", 0.3739, 0.096, 0.9543], ["O", "2i", 0.363, 0.9167, 0.1242], ["O", "2i", 0.4035, 0.7598, 0.8], ["O", "2i", 0.4904, 0.6238, 0.4626]], "relaxed_in": "r²SCAN+rVV10", "starting_structure": "a measured one from the Crystallography Open Database"}, "values": {"magnetic_order": "ferromagnetic", "kind_of_order_is_decided_in_this_method": false, "net_moment_μB_per_formula_unit": 12.0, "magnetisation_T": 0.37, "site_moments_μB": {"Eu1": 5.98, "Eu2": 5.98}, "list_of_orders": [{"order": "spins opposed in none of the Eu1–Eu2 pairs at 3.94 Å, none of the Eu2–Eu2 pairs at 4.00 Å, all of the Eu1–Eu1 pairs at 4.01 Å and none of the Eu1–Eu2 pairs at 8.40 Å", "energy_meV_per_magnetic_atom": -0.1}, {"order": "spins opposed in none of the Eu1–Eu2 pairs at 3.94 Å, none of the Eu2–Eu2 pairs at 4.00 Å, all of the Eu1–Eu1 pairs at 4.01 Å and all of the Eu1–Eu2 pairs at 8.40 Å", "energy_meV_per_magnetic_atom": -0.1}, {"order": "parallel spins", "energy_meV_per_magnetic_atom": 0}, {"order": "spins opposed in all of the Eu1–Eu2 pairs at 3.94 Å, none of the Eu2–Eu2 pairs at 4.00 Å, none of the Eu1–Eu1 pairs at 4.01 Å and all of the Eu1–Eu2 pairs at 8.40 Å", "energy_meV_per_magnetic_atom": 0.1}]}, "ground_state": {"method": "r²SCAN+rVV10", "program": "dft", "energy_above_hull_meV_per_atom": 142}, "notes_on_the_results": {"notes": ["By their coarse meshes of k-points, the list's energies can be several meV off.", "The lowest orders that were compared lie within 1 meV per magnetic atom of each other, so in this method the crystal would order only below about 10 K, if at all, unless other pairs of spins couple more strongly.", "Its Eu has a moment of about 6 μB, which marks it as trivalent, or nearly so. The real trivalent ion has no moment in its ground state, since its orbital moment, which is left out here, cancels its spin. r²SCAN+rVV10 also puts its one empty majority-spin 4f level at or just above the Fermi level, which closes any real gap or makes it far too narrow.", "The magnetic order is undecided, since the lowest states are too close to rank with confidence. One of them has opposed spins and no net moment, and the values are for another.", "No state is clearly lower than this one, of those found from 34 collinear starts. The list's distances and energies, per Eu, are from rougher runs with fewer k-points, on the structure relaxed from parallel spins. With the full k-points, and relaxed only where that promised a gain, the best other state lies 0.1 meV per Eu lower. That is so slight that parallel spins are shown by convention. The gap depends on the order: in r²SCAN+rVV10 and on the same k-points, another state, with opposed spins and no net moment, has a gap that is 0.05 eV wider. The list leaves out further states, from +0.1 up."]}}